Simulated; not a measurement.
{"formula": "WCr4Pt", "space_group": "F-43m", "property": "plasma frequency and Fermi velocity", "method": {"name": "r²SCAN", "program": "The DFT code and BoltzTraP2 26.3.1", "known_error": "In our tests on 28 metals, its plasma frequencies missed the measured ones by 13% in the median and were mostly too high, most of all in the magnets Fe and FeSn, at 1.7 and 2.6 times the measured."}, "notes": ["BoltzTraP2 interpolated the bands from 1000 irreducible k-points. The sums over the Fermi surface are at 300 K, without spin–orbit coupling, averaged over magnetic domains. The plasma frequency is Drude's, unscreened. All electrons are taken to have one mean free path λ, which isn't calculated. Correlations that make electrons heavier are left out.", "These are the figures of the magnetic order that is given, and can change much with that order."], "caution": "The crystal's structure or ground state is in some doubt; see the notes after the results.", "values": {"plasma_frequency_eV": 3.68, "rms_fermi_velocity_1e5_m_per_s": 2.34, "resistivity_times_mean_free_path_1e-16_ohm_m2": 9.63}, "structure": {"cell": {"a": 6.73}, "sites": [["W", "4a", 0, 0, 0], ["Cr", "16e", 0.6263, 0.6263, 0.6263], ["Pt", "4c", 0.25, 0.25, 0.25]], "relaxed_in": "r²SCAN", "starting_structure": "a calculated one from the Alexandria database"}, "ground_state": {"method": "r²SCAN", "program": "dft", "energy_above_hull_meV_per_atom": 332, "magnetic_order": "antiferromagnetic", "kind_of_order_is_decided_in_this_method": false}, "notes_on_the_results": {"notes": ["On their own k-mesh, these sums have 1.20 states per eV and atom at the Fermi level.", "The remaining notes are on the crystal's structure and ground state.", "The magnetic order is undecided, since the lowest states are too close to rank with confidence. DFT often gives a metal weak moments that the real one lacks, so this one's may not be real.", "In its magnetic order, a distortion strains the crystal by up to 0.6%, which is averaged out in the structure that is given."]}, "run_times": {"this_property": ["r²SCAN single point with band energies, 6 runs (6 atoms, 1,152 k-points, spin-polarised): from 24 s (bands at 171 k-points) to 49 s (bands at 320 k-points) on 16 vCPUs (Intel Xeon), summing to 3.3 min.", "BoltzTraP2, band interpolation and Boltzmann transport, 3 runs (6 atoms, 12 bands): from 4 s (171 irreducible k-points) to 9 s (1,000 irreducible k-points) on 4 vCPUs (AMD EPYC), summing to 18 s.", "Together these used 54 vCPU-minutes."]}}